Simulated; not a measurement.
{"formula": "YSc2N3", "space_group": "P-3m1", "property": "Seebeck coefficient against doping and temperature", "of": {"carriers": "electrons"}, "method": {"name": "Boltzmann equation at a constant relaxation time, on r²SCAN's bands with spin–orbit coupling", "program": "The DFT code and BoltzTraP2 26.3.1", "known_error": "In our tests on 18 doped crystals with gaps under 1 eV in r²SCAN, it missed 76 measured coefficients by 24 μV/K in the median, and nine in ten by under 100. Our checks add no k-points between the lines that a note describes, so a value can occasionally be off by several times what they show, above all where many bands cross near an edge, as in a supercell."}, "notes": ["The undoped values hang on the gap, and the coefficient above all on the assumption that electrons and holes have the same relaxation time. At 300 K they hold only for a perfect crystal, since a real one's defects can outnumber so few carriers.", "Each mass is that of one parabolic band with as many electrons and the same conductivity or Seebeck coefficient. Those are of the electrons alone, and count the undoped crystal's own among them.", "The values without an axis are for grains of all orientations side by side.", "While one sign of carrier conducts, the coefficient depends on how the relaxation time changes with energy, and not on its length. The second set of values has scattering in proportion to the density of states, which in doped crystals missed measurements by more, nearly always falling short, and sometimes had the wrong sign.", "The highest power factor is sought among the dopings of 10¹⁷ to 10²¹ per cm³ that give the coefficient the carriers' own sign, and leave the Fermi level within 0.5 eV of the gap.", "Doping only moves the Fermi level in the static crystal's bands, which is crude at 10²¹ per cm³. Phonon drag and polarons are left out, and whether the crystal can be so doped or so heated isn't calculated."], "caution": "Some of these results are doubtful; see the notes after them.", "structure": {"cell": {"a": 3.278, "c": 8.029}, "sites": [["Y", "1a", 0, 0, 0], ["Sc", "2d", "1/3", "2/3", 0.3404], ["N", "1b", 0, 0, 0.5], ["N", "2d", "1/3", "2/3", 0.8198]], "relaxed_in": "r²SCAN", "starting_structure": "a calculated one from the Open Quantum Materials Database"}, "values": {"net_doping_per_cm3": [1e+18, 1e+19, 1e+20, 1e+21], "seebeck_coefficient_microvolt_per_K": {"300 K": [-446, -252, -92, -23], "600 K": [-256, -328, -159, -47], "900 K": [-124, -221, -203, -69]}, "seebeck_coefficient_with_scattering_by_density_of_states_microvolt_per_K": {"300 K": [-398, -207, -60, -10], "600 K": [-280, -282, -114, -20], "900 K": [-182, -227, -153, -32]}, "seebeck_coefficient_by_axis_microvolt_per_K": {"a": {"300 K": [-446, -252, -92, -23], "600 K": [-253, -328, -159, -47], "900 K": [-118, -217, -203, -69]}, "c": {"300 K": [-446, -252, -92, -23], "600 K": [-264, -328, -159, -47], "900 K": [-134, -227, -203, -70]}}, "conductivity_over_relaxation_time_1e18_per_ohm_m_s": {"300 K": [0.12, 1.2, 11, 83], "600 K": [0.29, 1.1, 10, 82], "900 K": [1.5, 1.9, 10, 81]}, "conductivity_over_relaxation_time_by_axis_1e18_per_ohm_m_s": {"a": {"300 K": [0.12, 1.1, 11, 82], "600 K": [0.29, 1.1, 10, 81], "900 K": [1.5, 1.9, 9.9, 80]}, "c": {"300 K": [0.12, 1.2, 11, 84], "600 K": [0.3, 1.2, 11, 83], "900 K": [1.5, 2.0, 10, 82]}}, "undoped_seebeck_coefficient_microvolt_per_K": {"300 K": -283, "600 K": -153, "900 K": -109}, "undoped_seebeck_coefficient_with_scattering_by_density_of_states_microvolt_per_K": {"300 K": -253, "600 K": -213, "900 K": -174}, "undoped_seebeck_coefficient_by_axis_microvolt_per_K": {"a": {"300 K": -288, "600 K": -147, "900 K": -103}, "c": {"300 K": -274, "600 K": -164, "900 K": -120}}, "undoped_conductivity_over_relaxation_time_1e18_per_ohm_m_s": {"300 K": 0.0026, "600 K": 0.25, "900 K": 1.5}, "undoped_conductivity_over_relaxation_time_by_axis_1e18_per_ohm_m_s": {"a": {"300 K": 0.0025, "600 K": 0.25, "900 K": 1.5}, "c": {"300 K": 0.0027, "600 K": 0.25, "900 K": 1.5}}, "undoped_carriers_of_each_sign_per_cm3": {"300 K": 1.5e+16, "600 K": 1.5e+18, "900 K": 9.7e+18}, "fermi_level_above_the_conduction_band_bottom_eV": {"300 K": [-0.07, 0.0, 0.1, 0.44], "600 K": [-0.16, -0.07, 0.08, 0.43], "900 K": [-0.16, -0.12, 0.04, 0.42]}, "conductivity_mass_in_electron_masses": {"300 K": [0.24, 0.24, 0.26, 0.34], "600 K": [0.26, 0.26, 0.27, 0.34], "900 K": [0.28, 0.28, 0.28, 0.35]}, "seebeck_mass_in_electron_masses": {"300 K": [0.69, 0.69, 0.71, 0.78], "600 K": [0.71, 0.71, 0.72, 0.78], "900 K": [0.72, 0.72, 0.73, 0.79]}, "highest_power_factor_over_relaxation_time_1e10_W_per_m_K2_s": {"300 K": 9.9, "600 K": 27, "900 K": 47}, "doping_at_that_power_factor_per_cm3": {"300 K": 5e+19, "600 K": 1e+20, "900 K": 3e+20}, "seebeck_coefficient_at_that_power_factor_microvolt_per_K": {"300 K": -138, "600 K": -136, "900 K": -136}, "gap_of_these_bands_eV": 0.35}, "ground_state": {"method": "r²SCAN", "program": "dft", "energy_above_hull_meV_per_atom": 54, "magnetic_order": "none"}, "notes_on_the_results": {"notes": ["The undoped crystal's own electrons and holes change the coefficient by 10 μV/K or more up to 10¹⁹ per cm³ at 600 K and up to 10¹⁹ at 900 K, and the second set's often at heavier doping and lower temperature too. Those values hang on the gap, and on giving electrons and holes the same relaxation time. r²SCAN usually makes a gap too narrow. HSE06 gives these bands a gap of 0.90 eV.", "The bands have a gap of 0.35 eV, against a gap of 0.36 eV without spin–orbit coupling.", "Within 0.3 eV of their bottom, the conduction bands have minima at M (3 valleys). Valleys with a barrier of under 15 meV between them count as one. Where two bands cross, the interpolation can make the crossing look like a valley.", "The sums count the calculated bands' states within 1.2 eV of the band edges, with BoltzTraP2's limit on the Fermi function's argument (fd._FD_XMAX) set to 60. For the second set, our script finds the mean squared velocity at each energy in bins of 0.005 meV, on up to eight randomly shifted k-meshes.", "BoltzTraP2 interpolated the bands from 709 k-points that symmetry leaves distinct, and misses further points near the edges by about 2 meV. The crystal's lattice planes lie up to 8.0 Å apart, so each k-point near a band edge was put on a line of 20 across the zone, at right angles to those planes. As a check, the sums were repeated with lines of half as many, and with a Fourier series that is smoother from one line to the next, each time with other random shifts. That changes the given tables of Seebeck coefficients and conductivities by 2% or less, with a coefficient's size taken as at least 86 μV/K and at most 500.", "The remaining notes are on the crystal's structure and ground state.", "In r²SCAN, a gap as narrow as this crystal's is often half the real one, or less."]}, "run_times": {"this_property": ["r²SCAN+SOC single point with band energies, 3 runs (6 atoms, 243 k-points): from 6 s (bands at 68 k-points) to 7 s (bands at 94 k-points) on 16 vCPUs (AMD EPYC), summing to 19 s.", "r²SCAN+SOC single point with band energies, 2 runs (6 atoms, 243 k-points, bands at 239 k-points): 33 to 34 s each on 4 vCPUs (Intel Xeon).", "BoltzTraP2, band interpolation and Boltzmann transport, 3 runs (6 atoms, 4 bands): from 21 s (709 irreducible k-points) to 23 s (574 irreducible k-points) on 4 vCPUs (AMD EPYC), summing to 66 s.", "BoltzTraP2, band interpolation and search for valleys (6 atoms, 4 bands, 237 irreducible k-points): 5 s on 4 vCPUs (Intel Xeon).", "Together these used 14 vCPU-minutes."]}}